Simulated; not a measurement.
{"formula": "K3Nb3O6(BO3)2", "space_group": "P-62m", "property": "band gap", "method": {"name": "HSE06, without phonons or spin–orbit coupling, but for the values that name the coupling", "program": "dft", "known_error": "In our tests on 25 oxides of early transition metals to which it gave 2 to 4 eV, HSE06 missed the measured gap, mostly an edge of absorption, by 0.4 eV on average, and was usually too wide."}, "notes": ["The remaining notes are on the crystal's structure and ground state.", "A measured crystal that otherwise matches it is reported with a distortion to a lower symmetry, which the calculated one lacks."], "values": {"band_gap_eV": 3.47, "gap_type": "indirect", "valence_top_at": "A", "conduction_bottom_at": "Γ", "least_direct_gap_eV": 3.56, "least_direct_gap_at": "Γ", "band_gap_with_spin_orbit_eV": 3.46}, "structure": {"cell": {"a": 8.826, "c": 3.9}, "sites": [["K", "3f", 0.4048, 0, 0], ["Nb", "3g", 0.7539, 0, 0.5], ["B", "2d", "1/3", "2/3", 0.5], ["O", "3f", 0.736, 0, 0], ["O", "3g", 0.1786, 0, 0.5], ["O", "6k", 0.1891, 0.6861, 0.5]], "relaxed_in": "r²SCAN", "starting_structure": "a calculated one from the Materials Project"}, "ground_state": {"method": "r²SCAN", "program": "dft", "energy_above_hull_meV_per_atom": 0, "band_gap_eV": 2.55, "magnetic_order": "none"}, "notes_on_the_results": {"notes": ["The gap with spin–orbit coupling is HSE06's, less the 0.01 eV that the coupling takes from the gap in r²SCAN on this structure."]}, "run_times": {"this_property": ["HSE06 single point with band energies (20 atoms, 54 k-points, bands at 2 k-points): 37 s on 16 vCPUs (AMD EPYC).", "r²SCAN+SOC single point with band energies (20 atoms, 54 k-points, with a search for the band edges over many further k-points): 37 s on 16 vCPUs (AMD EPYC).", "Together these used 20 vCPU-minutes.", "Of these, the runs added for a study of the band edges with spin–orbit coupling (methods run: r²SCAN+SOC) used 9.9 vCPU-minutes.", "A calculation may also rest on runs that weren't added for it."]}}